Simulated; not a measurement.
{"film": "amorphous In–Ga–Zn oxide (In:Ga:Zn = 2:1:1)", "defect": "one N in place of an O", "series": "N atoms in place of O in amorphous In–Ga–Zn oxide (In:Ga:Zn = 2:1:1), from site to site", "method": "Plane-wave PAW DFT in our DFT code, at the one k-point (¼, ¼, ¼) and at the film's own fixed lattice. r²SCAN found the structures, with the middle of a smooth cutoff at 330 eV in the searches and then at 540 eV. HSE06, DD-PBE0 and HISS are single points at those structures, at 510 eV. DD-PBE0 has 1/ε∞ = 0.267 of exact exchange, by the film's calculated ε∞, and HISS is a double range-separated hybrid. An even number of electrons was relaxed without spin, and then tested for a lower magnetic state in r²SCAN, but not in the hybrids. \"HSE06, relaxed\" is no single point, but has each structure converged again in HSE06. At each charge DFT relaxed starting structures about the site. Where a first round of those gave a form of the wanted sort, with an even number of electrons, a learned potential proposed more. The lowest form of that sort was taken, which needn't be the lowest in the cell. Where hops were searched, it then settled, step by step, into any lower minimum that it reaches with its charge kept, either over less than 0.2 eV or, if that minimum is no hop away, by a way no higher than its lowest hop. The film wasn't annealed about it. At −1 it's the ion N³⁻ at the chosen O's site, or within 2.5 Å of it. At 0 that N has one hole, and at +1 it's bonded to a neighbouring O, wherever the two then lie. A lone N with two holes, or one that is bonded to several O, wasn't searched. A single hole counts as trapped if two atoms have at least 0.45 of its spin in r²SCAN, by Hirshfeld's moments. r²SCAN tends to spread a hole, and to distort the film too little about it. It may find none where a hybrid would, and the hybrids' single points may bind one too weakly. That, or a missed form, would make the correlation energy U too low. A formation energy has the Fermi level at the same method's conduction edge, counts N from ½N₂ and O from ½O₂ at rest, and has Kumagai and Oba's correction for a charge's images. A level (q/q′) is the Fermi level at which those charges' lowest forms tie. Unless they say otherwise, levels are counted from the same method's conduction edge in the perfect cell, with its atoms at rest, so a positive one is in the band. The valence edge is that cell's highest filled level, and a level under it means that the holes would rather be in the band. Two charges' forms may lie at different places, and what is calculated from both then includes the energy of that move. The edges are from a 2×2×2 mesh through Γ. Electrons that spread over more than a quarter of the atoms are the band's, and give no value. Atoms' charges and spins, lengths and harmonic wavenumbers are r²SCAN's, the last with all but the defect's own atoms held. A free energy adds the ideal gases, those atoms' modes and an O₂'s spin states, less the chosen O's three modes for each O of the film that those atoms include or replace, and no other change in the film's vibrations or edges. To see whether the glass itself had relaxed, each of r²SCAN's forms was undone and relaxed, which can miss a gain. A form one hop away wasn't, and may include one. It's the end of a hop that was recorded, and others may end lower. In, Ga and Zn count as bonded to O, F or N within 2.65, 2.35 and 2.5 Å, and to Cl within 0.35 more. Two anions are bonded within 2.1 Å, or 2.3 with Cl. A metal's count of O leaves out an added O₂. Its bond to O is broken or made if it passes that length by 0.15 Å on both sides. Coordinates are in Å from the middle of the defect's anions, or from the O that has most of a lone hole, as are a form's distances to the chosen site and to other forms. The film's change leaves out any atom that is added or taken out, with its bonds.", "film's_making": "The film is modelled by 8 cubic, periodic and stoichiometric cells of 171 atoms, with no surface and no hydrogen of their own. A learned potential cooled each from a melt, at 10 K/ps from 1,900 to 700 K, at no pressure. r²SCAN relaxed the cells to zero pressure, though a cube keeps a shear stress of about 1 GPa, and aged them: it put a vacancy (neutral, and +2) or a proton at each O, or a hydride beside each metal atom, relaxed, undid that and relaxed again, and kept any form that was over 0.04 eV lower with no O–O or metal–metal bond. A wider search can still find lower ones. A sputtered or ALD film isn't made so, and its structure may differ.", "known_errors": "At 30 sites of ten such defects in three compositions, r²SCAN's search was repeated with up to twice the starts and other random shakes. Of their 55 forms, 51 kept their energy within 0.05 eV. The other four differed by 0.3 to 0.5 eV (20 to 35% of r²SCAN's mean gap), two each way, so a search can miss a lower form. In cells four times as large, relaxed again in r²SCAN at the lower cutoff and with no new search, 55 formation energies moved by 0.13 eV, and 39 levels by 0.12 (root mean squares; both about 9% of that gap). Those of charged added O, of two holes and of two trapped electrons moved by up to 0.5. At the same structures, 16 r²SCAN levels differed in VASP by 0.04 eV, and 47 formation energies by 0.08 (root mean squares; 3 and 6% of that gap). From each method's conduction edge, 27 two-electron levels of added O, and of N, F or Cl in an O's place, lay on average 0.60 eV higher in r²SCAN than in the RPA with G₀W₀'s edge, and 0.42 higher in HSE06 (20 and 14% of G₀W₀'s gap). DD-PBE0's and HISS's differed from the RPA's by 2 and 4% of it (root mean squares).", "lab_check": "No energy or level of this defect in an amorphous film was compared with a measurement, so those and their trends with composition are unchecked. In crystals, the enthalpies of making Zn₃N₂, GaN and InN from their metals' oxides and N₂, with O₂ given off, were compared with measured ones, at 298 K and with r²SCAN's harmonic modes. HSE06's were 8% too low (0.39 eV for each N; a root mean square), which misses our bar of 0.2 eV, DD-PBE0's 8%, r²SCAN's 6% and HISS's 3%. HSE06's changes between metals were off by 22% of the measured changes, within our bar of 50%. In crystalline ZnO, the (0/−1) level's depth under the conduction edge was compared with a measured optical threshold. HSE06's was 45% too shallow (0.95 eV), which misses our bar of 0.3 eV, r²SCAN's 72%, DD-PBE0's 30% and HISS's 27%, though a threshold can overstate a level's depth. There HSE06 puts most of the neutral form's hole on N, as is observed. The level's change between oxides is unchecked. HSE06's gap of amorphous InGaZnO₄ is 21% under measured ones, and DD-PBE0's and HISS's are 8 to 9% over.", "cell": {"atoms": "In36 Ga18 Zn18 O99", "side_Å": 13.0, "film's_density_g/cm³": 6.1}, "site": "cell 4, site 79 (In2Ga), an O that was chosen at random, apart from its cell's others", "that_O_in_the_perfect_film": {"its_metals_(and_how_many_O_each_has)": "Ga at 1.87 Å (4 O), In at 2.10 Å (5 O), In at 2.25 Å (6 O)", "Bader_charge_e": -1.3, "electron's_potential_energy_over_the_mean_at_O_eV": -0.12, "atoms_within_3.5_Å_of_it_xyz": "O 0.00 0.00 0.00; Ga 0.81 -0.37 -1.65; In -0.37 -1.46 1.46; In -0.85 1.87 0.91; Zn 2.44 0.52 0.81; O 0.06 0.96 -2.64; O 2.61 -0.19 -1.08; O 1.20 2.02 1.64; O -2.23 -1.91 0.41; O -0.52 0.23 2.93; O 1.81 -1.47 1.86; Zn -2.76 0.07 -1.15; O -2.74 1.37 0.29; O 0.99 -2.01 -2.46"}, "cell's_gap_eV": {"r²SCAN": 1.24, "HSE06": 2.34, "DD-PBE0": 3.2, "HISS": 3.27, "HSE06, relaxed": 2.38}, "calculated_static_permittivity_in_the_correction": 13.8, "charges": [{"charge": "+1", "starting_structures": "33", "it_is": "N bonded to an O", "bonds": ["O–N at 1.512 Å"], "its_anions": [{"atom": "O", "its_metals_(and_how_many_O_each_has)": "Zn at 2.04 Å (5 O), In at 2.05 Å (4 O)", "Bader_charge_e": -0.9}, {"atom": "N", "its_metals_(and_how_many_O_each_has)": "Ga at 1.92 Å (3 O), In at 2.13 Å (4 O), Zn at 2.20 Å (4 O)", "Bader_charge_e": -0.87}], "from_the_chosen_site_Å": 0.52, "film's_change": {"furthest_move": "O by 1.95 Å", "move_over_0.5_Å": "1 O, 1 Zn and 1 In", "bonds_broken": "1 In–O and 1 Zn–O", "bonds_made": "1 Zn–O"}, "atoms_within_3.5_Å_xyz": "O -0.62 0.42 -0.10; N 0.62 -0.42 0.10; Ga 1.26 -0.86 -1.66; In -0.40 1.98 1.22; In 0.00 -1.81 1.59; Zn -2.24 -0.46 -0.98; Zn 2.57 0.41 0.67; O 0.48 0.45 -2.67; O -1.94 -2.15 0.40; O -0.16 -0.04 3.01; O 1.56 1.96 1.89; In -0.65 2.46 -2.08; O 3.06 -0.58 -1.14; O -2.25 1.14 -2.28; O -0.25 3.41 -0.25", "its_own_atoms'_wavenumbers_cm⁻¹": [795, 669, 592, 441, 314, 261], "highest_filled_Kohn–Sham_level,_where_it's_over_the_valence_edge_and_lies_at_the_defect,_from_the_conduction_edge_eV": {"HISS": -3.07, "HSE06, relaxed": -2.18}, "formation_energy_eV": {"r²SCAN": 4.96, "HSE06": 4.97, "DD-PBE0": 5.36, "HISS": 5.56, "HSE06, relaxed": 5.01}, "of_which_the_images'_correction_in_r²SCAN_eV": 0.09, "to_add_for_a_free_energy_eV": {"against": "1 bar of N₂ and 0.2 bar of O₂", "100 °C": -0.03}}, {"charge": "0", "starting_structures": "7, of which 1 shared their charge with a band, or had no bond to hold it", "its_anions": [{"atom": "N", "its_metals_(and_how_many_O_each_has)": "Ga at 1.93 Å (3 O), In at 2.12 Å (4 O), In at 2.25 Å (4 O)", "Bader_charge_e": -1.15, "spin": 0.77}], "atoms_with_at_least_0.1_of_the_hole's_spin": [{"atom": "N", "its_metals_(and_how_many_O_each_has)": "Ga at 1.93 Å (3 O), In at 2.12 Å (4 O), In at 2.25 Å (4 O)", "Bader_charge_e": -1.15, "spin": 0.77, "is_the_defect's_own_atom": true}], "from_the_chosen_site_Å": 0.14, "film's_change": {"furthest_move": "Ga by 0.15 Å"}, "atoms_within_3.5_Å_xyz": "N 0.00 0.00 0.00; Ga 0.92 -0.36 -1.66; In -0.25 -1.45 1.54; In -0.75 1.91 0.91; Zn 2.63 0.54 0.88; O 0.21 0.99 -2.66; O 2.71 -0.15 -1.02; O -2.12 -1.94 0.48; O 1.34 2.00 1.65; Zn -2.70 0.17 -1.15; O -0.38 0.24 3.03; O -2.67 1.47 0.30; O 1.97 -1.41 1.88; O 1.18 -1.99 -2.48; O -2.12 -1.21 -2.48", "formation_energy_eV": {"r²SCAN": 4.46, "HSE06": 4.5, "DD-PBE0": 4.5, "HISS": 4.54, "HSE06, relaxed": 4.5}}, {"charge": "−1", "starting_structures": "25", "it_is": "a nitride ion", "its_anions": [{"atom": "N", "its_metals_(and_how_many_O_each_has)": "Ga at 1.90 Å (3 O), Zn at 2.09 Å (4 O), In at 2.12 Å (4 O), In at 2.20 Å (4 O)", "Bader_charge_e": -1.53}], "from_the_chosen_site_Å": 0.39, "film's_change": {"furthest_move": "O by 0.44 Å", "bonds_broken": "1 Zn–O", "bonds_made": "1 Zn–O"}, "atoms_within_3.5_Å_xyz": "N 0.00 0.00 0.00; Ga 0.51 -0.50 -1.76; Zn 1.92 0.66 0.47; In -0.64 -1.54 1.31; In -1.15 1.73 0.72; O 2.38 -0.28 -1.42; O 0.86 2.21 1.61; O -0.80 0.11 2.84; O -0.23 0.78 -2.87; O 1.40 -1.99 1.90; O -2.57 -1.93 0.17; Zn -3.06 -0.11 -1.27; O -3.08 1.27 0.12; O 0.67 -2.14 -2.61; Ga 0.52 1.36 3.18", "its_own_atoms'_wavenumbers_cm⁻¹": [686, 528, 404], "highest_filled_Kohn–Sham_level,_where_it's_over_the_valence_edge_and_lies_at_the_defect,_from_the_conduction_edge_eV": {"r²SCAN": -0.83, "HSE06": -1.74, "DD-PBE0": -2.57, "HISS": -2.52, "HSE06, relaxed": -1.81}, "formation_energy_eV": {"r²SCAN": 4.03, "HSE06": 3.81, "DD-PBE0": 3.47, "HISS": 3.64, "HSE06, relaxed": 3.78}, "of_which_the_images'_correction_in_r²SCAN_eV": 0.12, "to_add_for_a_free_energy_eV": {"against": "1 bar of N₂ and 0.2 bar of O₂"}}], "between_the_charges'_forms_in_r²SCAN_Å": {"+1 and 0": 0.5, "+1 and −1": 0.7, "0 and −1": 0.5}, "levels_from_the_conduction_edge_eV": {"(+1/−1)": {"r²SCAN": -0.46, "HSE06": -0.58, "DD-PBE0": -0.95, "HISS": -0.96, "HSE06, relaxed": -0.62}, "(+1/0)": {"r²SCAN": -0.5, "HSE06": -0.47, "DD-PBE0": -0.86, "HISS": -1.03, "HSE06, relaxed": -0.51}, "(0/−1)": {"r²SCAN": -0.43, "HSE06": -0.69, "DD-PBE0": -1.03, "HISS": -0.89, "HSE06, relaxed": -0.73}}, "those_levels_over_the_valence_edge_eV": {"(+1/−1)": {"r²SCAN": 0.77, "HSE06": 1.76, "DD-PBE0": 2.25, "HISS": 2.31, "HSE06, relaxed": 1.76}, "(+1/0)": {"r²SCAN": 0.74, "HSE06": 1.87, "DD-PBE0": 2.34, "HISS": 2.24, "HSE06, relaxed": 1.87}, "(0/−1)": {"r²SCAN": 0.81, "HSE06": 1.65, "DD-PBE0": 2.17, "HISS": 2.37, "HSE06, relaxed": 1.66}}, "correlation_energy_U,_the_second_electron's_level_less_the_first's_eV": {"r²SCAN": 0.07, "HSE06": -0.22, "DD-PBE0": -0.17, "HISS": 0.13, "HSE06, relaxed": -0.21}, "stablest_of_these_charges_at_the_conduction_edge,_before_any_hop": {"r²SCAN": "−1", "HSE06": "−1", "DD-PBE0": "−1", "HISS": "−1", "HSE06, relaxed": "−1"}, "those_methods_agree_on_it": true, "formation_energy_of_this_site's_bare_vacancy,_before_any_settling_elsewhere,_by_charge_eV": {"+2": {"r²SCAN": 3.08, "HSE06": 3.19, "DD-PBE0": 3.95, "HISS": 4.2, "HSE06, relaxed": 3.28}, "0": {"r²SCAN": 3.67, "HSE06": 3.46, "DD-PBE0": 3.5, "HISS": 3.9, "HSE06, relaxed": 3.48}}, "energy_of_filling_it_from_½N₂,_with_electrons_at_the_conduction_edge_eV": {"from charge 0 to −1": {"r²SCAN": 0.36, "HSE06": 0.35, "DD-PBE0": -0.03, "HISS": -0.25, "HSE06, relaxed": 0.3}, "from charge +2 to −1": {"r²SCAN": 0.95, "HSE06": 0.62, "DD-PBE0": -0.48, "HISS": -0.56, "HSE06, relaxed": 0.5}}, "note_on_the_runs": "A run of rough relaxations has up to four, with the time of all and the steps of the longest.", "run_times": ["rough r²SCAN relaxations of a search, in our DFT code, 26 runs (171 atoms): 92 to 1,998 s each on 4 vCPUs (AMD EPYC, Intel Xeon).", "relaxations with a learned potential, and not DFT, 2 runs (171 atoms): 6 s each on one shared H100.", "r²SCAN relaxation and single point, in our DFT code, 3 runs (171 atoms): 286 to 458 s each on 8 vCPUs (AMD EPYC, AMD EPYC 9755, Intel Xeon).", "single points in HSE06, DD-PBE0, HISS, with the search for lower states, in our DFT code, 3 runs (171 atoms): 40 to 101 s each on one H100.", "HSE06 relaxation and single point, in our DFT code, 3 runs (171 atoms): 23 to 45 s each on one H100.", "r²SCAN force constants by finite differences, in our DFT code, 3 runs (171 atoms): 299 to 1,155 s each on 8 vCPUs (AMD EPYC, Intel Xeon).", "the molecule N₂ in each method, with its modes, in our DFT code (2 atoms): 489 s on 8 vCPUs (Intel Xeon).", "the molecule O₂ in each method, in our DFT code (2 atoms): 291 s on 8 vCPUs (AMD EPYC).", "rough r²SCAN relaxations of a search, in our DFT code (171 atoms): 51 s on 8 vCPUs (AMD EPYC).", "r²SCAN relaxation and single point, in our DFT code (171 atoms): 14 s on one H200.", "single points in HSE06, DD-PBE0, HISS, with the search for lower states, in our DFT code (171 atoms): 39 s on one H200.", "HSE06 relaxation and single point, in our DFT code (171 atoms): 27 s on one H200.", "single points in r²SCAN, HSE06, DD-PBE0, HISS, with the search for lower states, in our DFT code (171 atoms): 123 s on one H200.", "single points in HSE06, with the search for lower states, in our DFT code (171 atoms): 37 s on one H200."]}